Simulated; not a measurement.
{"formula": "MgHgTe2", "space_group": "P3m1", "property": "effective masses", "method": {"name": "r²SCAN+rVV10 without spin–orbit coupling or phonons, as the bare bands' conductivity masses, averaged over each edge's carriers at 300 K", "program": "The DFT code and BoltzTraP2 26.3.1", "known_error": "In our tests against HSE06 with spin–orbit coupling, r²SCAN's mean masses were 8% off for the electrons of 12 semiconductors and 13% off for the holes of nine, which were mostly too light."}, "notes": ["A carrier's mass is the harmonic mean over directions.", "The distance to the next band is the least at one k-point, among the states within 0.1 eV of the edge.", "Spin–orbit coupling on its heavy atoms can change the masses markedly.", "Spin–orbit coupling splits a degenerate valence top, and can make the holes' density-of-states mass lighter.", "Coordinates of k are in the reciprocal axes of the conventional cell.", "The remaining notes are on the crystal's structure and ground state.", "Without spin–orbit coupling, a narrow gap in r²SCAN+rVV10 of a compound of Sb, Te, Hg or Tl can be too wide as well as too narrow.", "With spin–orbit coupling a gap in r²SCAN+rVV10 is usually too narrow, so it needn't be nearer the real one than the gap without."], "caution": "Some of these results are doubtful; see the notes after them.", "values": {"electron_mass_mₑ": 0.32, "electron_masses_by_direction_mₑ": {"in the ab plane": 0.29, "along c": 0.4}, "electron_density_of_states_mass_mₑ": 0.88, "effective_density_of_conduction_states_at_300_K_per_cm3": 2.1e+19, "conduction_bottom_at": "Γ", "distance_to_the_next_conduction_band_eV": 2.27, "hole_mass_mₑ": 1.3, "hole_masses_by_direction_mₑ": {"in the ab plane": 1.4, "along c": 1.1}, "hole_density_of_states_mass_mₑ": 3.7, "effective_density_of_valence_states_at_300_K_per_cm3": 1.8e+20, "valence_top_at": "Γ", "distance_to_the_next_valence_band_eV": 0.0}, "structure": {"cell": {"a": 4.399, "c": 7.335}, "sites": [["Mg", "1a", 0, 0, 0], ["Hg", "1b", "1/3", "2/3", 0.4663], ["Te", "1b", "1/3", "2/3", 0.8374], ["Te", "1c", "2/3", "1/3", 0.2739]], "relaxed_in": "r²SCAN+rVV10", "starting_structure": "a calculated one from the Alexandria database"}, "ground_state": {"method": "r²SCAN+rVV10", "program": "dft", "energy_above_hull_meV_per_atom": 78, "magnetic_order": "none"}, "notes_on_the_results": {"notes": ["Two bands meet at the valence top, to within 5 meV.", "With spin–orbit coupling the conduction bottom is at a point near k = (0.45, 0, 0.4), so the electrons' masses may differ from these.", "The remaining notes are on the crystal's structure and ground state.", "Another structure of this formula, one from Alexandria in space group R3m, lies 67 meV per atom below the crystal."]}, "run_times": {"this_property": ["r²SCAN+rVV10 single point with band energies, 5 runs (4 atoms, 240 k-points): from 7 s (bands at 1 k-point) to 17 s (bands at 252 k-points) on 4 vCPUs (AMD EPYC), summing to 67 s.", "r²SCAN+rVV10 single point with band energies, 2 runs (4 atoms, 240 k-points, bands at 320 k-points): 9 s each on 16 vCPUs (AMD EPYC).", "BoltzTraP2, band interpolation and Boltzmann transport (4 atoms, 4 bands, 773 irreducible k-points): 32 s on 4 vCPUs (AMD EPYC).", "Together these used 11 vCPU-minutes."]}}